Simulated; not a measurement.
{"formula": "Ti2SbSe6", "space_group": "C2/m", "property": "orbital make-up of the electronic states", "method": {"name": "r²SCAN+rVV10, with Löwdin's projections of the states", "program": "our DFT code", "known_error": "In our tests on 61 crystals, our DFT code and VASP agreed within 0.05 eV on a centre and 1 point on a share nine times in ten, but another choice of orbitals often changes a share by 10 to 60% of itself, and typically moves a centre by 0.1 eV, or by 0.3 for an early metal's d and 0.7 for a metal's p."}, "notes": ["Our DFT code projects the states on free atoms' orbitals, made orthogonal by Löwdin's method, and our own script averages over energy, so counts and shares are approximate.", "A shell's centre is the mean energy of the middle 80% of its filled states, over all its element's atoms, and its marks are the means around their 10% and 90% points. Its count includes its share of the bonds, so a formally empty shell has one too.", "Energies are from the Fermi level, and states are counted down to −17 eV. A shell may have gaps between its marks, so its centre is a mean and needn't be a level. Weight in a distant band can pull a mark far out, and the centre too.", "Densities of states are of both spins, and are converged to about 5%, except beside narrow peaks and in dips. Those at the Fermi level are averaged over about 0.1 eV, so beside a steep edge they take in its tail.", "The rest of the states lies in shells that aren't named, such as most elements' outer s, or in no orbital, as between the atoms. Most metals' empty p shells aren't projected on, so their neighbours' counts and shares take in part of that weight.", "These states are calculated without spin–orbit coupling, which would split Sb 5p and Se 4p."], "values": {"filled_shells": {"Ti 3d": {"electrons_per_atom": 2.6, "centre_eV": -2.68, "lower_mark_eV": null, "upper_mark_eV": -0.9}, "Sb 5s": {"electrons_per_atom": 1.7, "centre_eV": -9.5, "lower_mark_eV": -14.4, "upper_mark_eV": -3.0}, "Sb 5p": {"electrons_per_atom": 2.5, "centre_eV": null, "lower_mark_eV": null, "upper_mark_eV": -2.5}, "Se 4p": {"electrons_per_atom": 4.5, "centre_eV": -2.72, "lower_mark_eV": -4.8, "upper_mark_eV": -1.0}}, "states_at_the_fermi_level_per_eV_per_atom": 0.24, "mean_states_per_eV_per_atom_in_ranges_from_the_fermi_level": {"−1.5 to 0 eV": 0.51, "−0.3 to 0 eV": 0.26, "0 to 0.3 eV": 0.26, "0 to 1.5 eV": 0.54}, "shares_at_the_fermi_level_percent": {"Se 4p": 47, "Ti 3d": 37, "Sb 5s": 13, "Sb 5p": 1, "the rest": 2}, "states_at_the_fermi_level_per_eV_per_atom_of_its_element": {"Ti 3d": 0.4, "Sb 5s": 0.27, "Sb 5p": 0.023, "Se 4p": 0.17}}, "structure": {"cell": {"a": 16.59, "b": 3.631, "c": 7.496, "beta": 104.73}, "sites": [["Ti", "4i", 0.326, 0, 0.6539], ["Sb", "2a", 0, 0, 0], ["Se", "4i", 0.1699, 0, 0.1014], ["Se", "4i", 0.17, 0, 0.5882], ["Se", "4i", 0.4891, 0, 0.7265]], "relaxed_in": "r²SCAN+rVV10", "starting_structure": "a calculated one from the Alexandria database"}, "ground_state": {"method": "r²SCAN+rVV10", "program": "our DFT code", "energy_above_hull_meV_per_atom": 35, "magnetic_order": "none"}, "notes_on_the_results": {"notes": ["Part of Sb 5p lies far down, among the s bands, which pull its lower mark down to −13.2 eV, and can pull its centre too, which comes out at −5.48 eV, so neither is given as a value.", "Part of Ti 3d lies far down, among the s bands, which pull its lower mark down to −6.9 eV, so that isn't given as a value.", "Within 1.5 eV of the Fermi level the density of states, per eV and atom and averaged over about 0.1 eV, is highest (1.17) at the upper end of that range. Within 1.5 eV of the Fermi level it is lowest (0.21) at +0.40 eV."]}, "run_times": {"this_property": ["Our DFT code, r²SCAN+rVV10 single point with density of states (9 atoms, 500 k-points, 3,249-point k-mesh for the density of states): 77 s on 16 vCPUs (AMD EPYC)."]}}